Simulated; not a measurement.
{"material": "amorphous As₇S₇₃Te₂₀", "nominal_atomic_percent": {"As": 7.0, "S": 73.0, "Te": 20.0}, "how_its_cells_were_made": "A learned potential (a NEP) cooled 6 melts of about 100 atoms (starting temperature 1200 K) at 0.7 K/ps, under 0.3 GPa, and another, PET-MAD, annealed them. VASP, in r²SCAN+rVV10 without spin, then relaxed each glass's atoms and volume at 0 K. The melts were cooled under a load, which was chosen to bring six trial glasses near their measured densities. So fast a quench leaves more disorder than a real glass has, and the composition may really crystallise or unmix.", "cell": "Number 5 of 5. One cell's values scatter about the glass's.", "atoms_in_the_cell": {"As": 8, "S": 74, "Te": 20}, "structure": {"method": "A learned potential's quench, last relaxed in r²SCAN+rVV10 by our DFT code.", "cubic_cell_side_angstrom": 14.223, "positions_angstrom": {"As": [[2.79, 0.72, 2.39], [11.27, 5.05, 9.0], [12.83, 9.95, 11.31], [12.68, 0.33, 3.24], [4.13, 4.65, 9.85], [4.8, 12.44, 0.99], [10.62, 0.76, 5.67], [6.23, 12.23, 11.94]], "S": [[2.22, 13.46, 7.03], [8.99, 5.7, 11.26], [1.4, 0.85, 12.03], [12.05, 7.88, 10.9], [4.45, 0.5, 0.86], [3.16, 9.78, 9.71], [10.87, 3.47, 0.48], [11.02, 3.12, 7.94], [2.66, 5.31, 13.04], [9.41, 9.07, 13.9], [12.16, 0.0, 7.19], [11.91, 13.45, 13.21], [3.0, 2.08, 12.02], [0.78, 12.45, 0.64], [11.41, 13.15, 4.53], [8.63, 9.16, 7.26], [8.31, 5.25, 7.02], [13.79, 6.39, 13.11], [7.89, 2.58, 5.11], [10.94, 11.19, 10.73], [2.69, 4.82, 8.03], [9.55, 2.14, 1.32], [0.12, 2.89, 2.23], [5.51, 10.1, 6.15], [4.14, 7.25, 1.43], [6.03, 12.18, 2.93], [5.46, 8.73, 0.87], [10.57, 4.44, 11.11], [5.17, 7.11, 4.77], [6.25, 8.93, 4.67], [4.7, 12.75, 4.41], [4.76, 9.36, 13.23], [10.29, 10.92, 2.25], [4.08, 11.6, 9.29], [7.92, 13.82, 7.33], [12.16, 9.75, 5.66], [5.87, 13.91, 7.92], [1.19, 11.11, 4.14], [10.02, 8.78, 8.71], [3.3, 12.93, 10.59], [13.68, 13.18, 9.83], [1.99, 11.13, 13.92], [9.85, 12.86, 1.58], [11.58, 2.14, 4.14], [7.41, 4.71, 10.29], [11.13, 10.58, 8.8], [8.39, 6.13, 1.31], [1.23, 10.17, 9.1], [8.8, 9.72, 1.51], [8.08, 1.95, 14.08], [4.29, 6.67, 10.51], [12.46, 2.39, 13.93], [2.21, 6.77, 7.88], [3.55, 2.61, 3.47], [8.16, 6.16, 5.21], [10.02, 12.81, 13.76], [1.58, 2.18, 1.03], [7.93, 13.08, 5.49], [2.23, 3.97, 11.5], [12.83, 9.82, 13.6], [6.22, 1.16, 11.38], [0.94, 5.32, 14.16], [1.24, 10.06, 7.06], [6.94, 5.52, 14.19], [3.93, 11.0, 5.16], [2.78, 8.2, 2.61], [7.57, 13.89, 11.17], [13.56, 4.93, 9.25], [0.36, 0.41, 4.52], [3.23, 7.58, 4.66], [11.7, 1.14, 12.48], [7.77, 10.65, 11.51], [6.76, 12.51, 14.16], [4.12, 1.95, 5.38]], "Te": [[11.77, 5.88, 5.85], [14.21, 7.25, 9.4], [13.74, 8.16, 6.26], [12.33, 1.3, 9.23], [0.31, 12.64, 5.97], [10.33, 6.81, 0.03], [0.76, 8.79, 13.49], [5.68, 1.8, 8.95], [6.49, 6.19, 8.63], [6.27, 8.72, 11.47], [9.75, 8.13, 5.31], [13.89, 7.27, 2.72], [6.29, 3.33, 0.69], [13.77, 11.32, 2.42], [7.33, 0.73, 3.82], [14.21, 4.25, 5.86], [11.37, 6.25, 3.01], [1.45, 0.12, 9.55], [5.74, 3.52, 6.06], [1.12, 4.84, 3.5]]}}, "density": {"method": "The volume that VASP's r²SCAN+rVV10 gave after the learned potential's quench.", "known_error": "It was about 4% under the measured density in 32 chalcogenide glasses and films.", "g_per_cm3": 3.19}, "thermal_conductivity": {"method": "Calculated by the harmonic theory of Allen and Feldman, in r²SCAN+rVV10 without spin, by our plane-wave PAW DFT code. That relaxed the cell's atoms again at its volume, to 0.003 eV/Å, and found its force constants by perturbation theory, at 300 eV and Γ. They were interpolated to 4×4×4 wavevectors. The long-ranged forces of the Born charges are left out in this cell, where the filled and empty levels at that k-point, which may be a defect's, lie within 0.5 eV, and the levels there are smeared by 0.05 eV. A mode's diffusivity sums its couplings to the others by the heat flux, and we gave that sum's delta function a Gaussian's standard deviation of 0.48 meV, which is four spacings of the lower half of the modes. The modes have Bose–Einstein statistics, and the structure is frozen at every temperature. Anharmonicity, the long free paths of sound waves, any electrons' heat and a film's interfaces are left out.", "known_error": "It usually reads low, and it failed its check on changes. For about 35 chalcogenide glasses and films at room temperature, it gave a median of about 0.75 of the measured value, and 0.6 to 1.15 for eight in ten. Most bulk selenides read about 0.7, as did Ge₂Sb₂Te₅, the best-measured film, while one laboratory's films and two Te-rich glasses mostly read high. It followed the changes among bulk Ge–Ga–Se glasses, but among like tellurides it did worse than assuming none. Other temperatures are unchecked, and many such glasses soften or crystallise below 600 K.", "at_300_k_w_per_m_k": 0.15, "along_x_y_and_z_at_300_k_w_per_m_k": [0.142, 0.158, 0.151], "by_temperature_w_per_m_k": {"100 K": 0.136, "150 K": 0.144, "200 K": 0.148, "250 K": 0.15, "300 K": 0.15, "400 K": 0.152, "500 K": 0.152, "600 K": 0.152}}, "notes_on_the_results": {"remarks": ["One melt gave no relaxation. The relaxation stalled."]}, "run_times": ["r²SCAN+rVV10 relaxation, perturbation theory and Allen–Feldman sums in our DFT code (102 atoms): 670 s on 16 vCPUs (AMD EPYC)."]}